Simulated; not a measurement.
{"formula": "C13H12ClNO", "space_group": "P2_1", "property": "effective masses", "method": {"name": "r²SCAN+rVV10 without spin–orbit coupling or phonons, as the bare bands' conductivity masses, averaged over each edge's carriers at 300 K", "program": "The DFT code and BoltzTraP2 26.3.1"}, "notes": ["A carrier's mass is the harmonic mean over directions.", "The distance to the next band is the least at one k-point, among the states within 0.1 eV of the edge.", "Coordinates of k are in the reciprocal axes of the conventional cell.", "The remaining notes are on the crystal's structure and ground state.", "In a crystal of molecules, the gap in r²SCAN+rVV10 was typically 35 to 45% narrower than by G₀W₀ in our tests."], "structure": {"cell": {"a": 5.409, "b": 14.589, "c": 6.772, "beta": 99.85}, "sites": [["C", "2a", 0.0073, 0, 0.3166], ["C", "2a", 0.07, 0.0912, 0.0222], ["C", "2a", 0.0799, 0.9282, 0.443], ["C", "2a", 0.1381, 0.0198, 0.1572], ["C", "2a", 0.1329, 0.1777, 0.7217], ["C", "2a", 0.1993, 0.1068, 0.8641], ["C", "2a", 0.2657, 0.1897, 0.5691], ["C", "2a", 0.288, 0.8735, 0.4166], ["C", "2a", 0.3446, 0.9628, 0.1315], ["C", "2a", 0.4055, 0.0487, 0.8438], ["C", "2a", 0.4186, 0.8895, 0.2634], ["C", "2a", 0.4572, 0.5627, 0.3123], ["C", "2a", 0.4733, 0.1325, 0.5539], ["H", "2a", -0.0226, 0.222, 0.7394], ["H", "2a", 0.0186, 0.4122, 0.4345], ["H", "2a", 0.0881, 0.6346, 0.9605], ["H", "2a", 0.1497, 0.5437, 0.6657], ["H", "2a", 0.2169, 0.767, 0.8591], ["H", "2a", 0.2143, 0.2429, 0.4576], ["H", "2a", 0.3441, 0.8177, 0.5208], ["H", "2a", 0.301, 0.5177, 0.3238], ["H", "2a", 0.3888, 0.4356, 0.0448], ["H", "2a", 0.4234, 0.6452, 0.5674], ["H", "2a", 0.4243, 0.3471, 0.7594], ["H", "2a", 0.505, 0.757, 0.868], ["O", "2a", 0.3475, 0.7228, 0.8442], ["N", "2a", 0.4674, 0.98, 0.9775], ["Cl", "2a", 0.1466, 0.3381, 0.1186]], "relaxed_in": "r²SCAN+rVV10", "starting_structure": "a measured one from the Crystallography Open Database"}, "values": {"electron_mass_mₑ": 3.3, "electron_masses_by_direction_mₑ": {"at 8° from c": 1.8, "at 8° from the normal to the bc plane": 3.1, "along b": 35}, "electron_density_of_states_mass_mₑ": 4.3, "effective_density_of_conduction_states_at_300_K_per_cm3": 2.2e+20, "conduction_bottom_at": "Γ", "distance_to_the_next_conduction_band_eV": 0.0, "hole_mass_mₑ": 12, "hole_masses_by_direction_mₑ": {"at 5° from a": 6.7, "along b": 17, "at 5° from the normal to the ab plane": 23}, "hole_density_of_states_mass_mₑ": 11, "effective_density_of_valence_states_at_300_K_per_cm3": 9.3e+20, "valence_top_at": "zone-boundary point k = (0.5, 0, 0)", "distance_to_the_next_valence_band_eV": 0.0}, "ground_state": {"method": "r²SCAN+rVV10", "program": "dft", "energy_above_hull_meV_per_atom": 159, "magnetic_order": "none"}, "notes_on_the_results": {"notes": ["The remaining notes are on the crystal's structure and ground state.", "Its volume ends 5% smaller than in the measured structure from which it began. The calculation leaves out thermal and zero-point expansion."], "on_the_method": {"known_error": "We have no test on crystals of molecules or on bands as narrow as its electrons' and holes', whose masses depend strongly on the functional, and whose real carriers often hop as small polarons."}}, "run_times": {"this_property": ["r²SCAN+rVV10 single point with band energies, 6 runs (56 atoms, 20 k-points): from 12 s (bands at 1 k-point) to 1.7 min (bands at 193 k-points) on 16 vCPUs, summing to 5.7 min.", "BoltzTraP2, band interpolation and Boltzmann transport (56 atoms, 6 bands, 264 irreducible k-points): 5 s on 4 vCPUs (AMD EPYC).", "Together these used 91 vCPU-minutes."]}}